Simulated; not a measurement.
{"formula": "Zr4ZnSb", "space_group": "P4/mcc", "property": "Bader charges", "method": {"name": "r²SCAN, with Bader's analysis of the density", "program": "our DFT code", "known_error": "In our tests on over 100 crystals, our DFT code's and VASP's mean charges of an element differed by 0.01 e in the median, and by about 0.3 e at most, in perchlorates, where our DFT code's match a calculation with all the electrons."}, "notes": ["A Bader charge is not an oxidation state: in a salt it's usually smaller, and in an alloy it also counts how the atoms share the space.", "Our own script averages the atoms' charges, and gives any maximum of the density on a bond between two like atoms of a non-metal or metalloid to those atoms.", "Electrons between the atoms, as in an electride, count as an atom's unless the density has a maximum there.", "The values leave out spin–orbit coupling."], "values": {"mean_charges_e": {"Zr": 0.73, "Zn": -1.51, "Sb": -1.41}, "mean_basin_volumes_Å3": {"Zr": 20.0, "Zn": 21.6, "Sb": 27.1}}, "structure": {"cell": {"a": 6.724, "c": 5.689}, "sites": [["Zr", "8m", 0.1432, 0.3395, 0], ["Zn", "2a", 0, 0, 0.25], ["Sb", "2c", 0.5, 0.5, 0.25]], "relaxed_in": "r²SCAN", "starting_structure": "a calculated one from the Alexandria database"}, "ground_state": {"method": "r²SCAN", "program": "our DFT code", "energy_above_hull_meV_per_atom": 102, "magnetic_order": "none"}, "run_times": {"this_property": ["Our DFT code, r²SCAN single point with Bader charges (12 atoms, 360 k-points): 80 s on 4 vCPUs (Intel Xeon)."]}}